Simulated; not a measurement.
{"formula": "Ba2Pd3Al9", "space_group": "C2/c", "property": "orbital make-up of the electronic states", "method": {"name": "r²SCAN, with Löwdin's projections of the states", "program": "our DFT code", "known_error": "In our tests on 61 crystals, our DFT code and VASP agreed within 0.05 eV on a centre and 1 point on a share nine times in ten, but another choice of orbitals often changes a share by 10 to 60% of itself, and typically moves a centre by 0.1 eV, or by 0.3 for an early metal's d and 0.7 for a metal's p."}, "notes": ["Our DFT code projects the states on free atoms' orbitals, made orthogonal by Löwdin's method, and our own script averages over energy, so counts and shares are approximate.", "A shell's centre is the mean energy of the middle 80% of its filled states, over all its element's atoms, and its marks are the means around their 10% and 90% points. Its count includes its share of the bonds, so a formally empty shell has one too.", "Energies are from the Fermi level, and states are counted down to −12 eV, or −17 for Ba 5p and Al 3p. A shell may have gaps between its marks, so its centre is a mean and needn't be a level. Weight in a distant band can pull a mark far out, and the centre too.", "Densities of states are of both spins, and are converged to about 5%, except beside narrow peaks and in dips. Those at the Fermi level are averaged over about 0.1 eV, so beside a steep edge they take in its tail.", "The rest of the states lies in shells that aren't named, such as most elements' outer s, or in no orbital, as between the atoms. Most metals' empty p shells aren't projected on, so their neighbours' counts and shares take in part of that weight.", "The empty d shell of Ba is projected on for the shares, and not for the counts.", "The d shell of Ba is wide enough to take in part of the neighbours' states, so its weight at the Fermi level can be too high.", "These states are calculated without spin–orbit coupling, which would split Ba 5p."], "structure": {"cell": {"a": 13.734, "b": 7.829, "c": 10.969, "beta": 115.08}, "sites": [["Ba", "8f", 0.169, 0.083, 0.2489], ["Pd", "4c", 0.25, 0.25, 0], ["Pd", "8f", 0.0833, 0.2476, 0.5006], ["Al", "4e", 0, 0.38, 0.25], ["Al", "8f", 0.0604, 0.0914, 0.9273], ["Al", "8f", 0.0935, 0.4165, 0.0358], ["Al", "8f", 0.0978, 0.3247, 0.7462], ["Al", "8f", 0.2206, 0.4214, 0.4314]], "relaxed_in": "r²SCAN", "starting_structure": "a calculated one from the Alexandria database"}, "values": {"filled_shells": {"Ba 5p": {"electrons_per_atom": 5.9, "centre_eV": -13.12, "lower_mark_eV": -13.3, "upper_mark_eV": -10.1}, "Pd 4d": {"electrons_per_atom": 9.3, "centre_eV": -3.85, "lower_mark_eV": -5.1, "upper_mark_eV": -2.6}, "Al 3p": {"electrons_per_atom": 2.3, "centre_eV": -3.19, "lower_mark_eV": -8.2, "upper_mark_eV": -0.6}}, "states_at_the_fermi_level_per_eV_per_atom": 0.22, "mean_states_per_eV_per_atom_in_ranges_from_the_fermi_level": {"−1.5 to 0 eV": 0.42, "−0.3 to 0 eV": 0.32, "0 to 0.3 eV": 0.15, "0 to 1.5 eV": 0.28}, "shares_at_the_fermi_level_percent": {"Al 3p": 51, "Ba 5d": 28, "Pd 4d": 8, "the rest": 13}, "states_at_the_fermi_level_per_eV_per_atom_of_its_element": {"Ba 5d": 0.44, "Pd 4d": 0.084, "Al 3p": 0.18}}, "ground_state": {"method": "r²SCAN", "program": "our DFT code", "energy_above_hull_meV_per_atom": 79, "magnetic_order": "none"}, "notes_on_the_results": {"notes": ["Within 1.5 eV of the Fermi level the density of states, per eV and atom and averaged over about 0.1 eV, is highest (0.54) at the upper end of that range. Within 1.5 eV of the Fermi level it is lowest (0.11) at +0.35 eV."]}, "run_times": {"this_property": ["Our DFT code, r²SCAN single point with density of states, 2 runs (28 atoms, 6×6×6 k-mesh, 11×11×11 k-mesh for the density of states): 7.2 to 9.5 min each on 16 vCPUs (Intel Xeon).", "Of these, the runs added for the analysis of the shells (methods run: r²SCAN) used 1.9 vCPU-hours.", "Of these, the runs added for the analysis of the Fermi level (methods run: r²SCAN) used 2.5 vCPU-hours.", "A calculation may also rest on runs that weren't added for it."]}}